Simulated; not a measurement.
{"film": "amorphous In–Ga oxide (In:Ga = 1:5)", "defect": "one H in an oxygen vacancy", "method": "Plane-wave PAW DFT in VASP 6.6.1, with the potentials In_d, Ga_d_GW, Zn, O and H, at 450 eV, in a periodic amorphous cell of about 72 metal atoms, made self-consistent at the one k-point (¼, ¼, ¼). Each run begins with a rough one in PBEsol, which in a charged cell gives a BRMIX warning, as it starts from neutral atoms. Every run is a single point at a structure that r²SCAN relaxed in our DFT code, in a cell that a learned potential had quenched. A defect's structure is a minimum from a search about one site. It needn't be the lowest there, nor its charge the stable one. The cell has one defect for about 100 O, and a uniform background cancels any charge. Its O are matched to the perfect film's by the least movement, which also names any vacant site, and a distance from the defect is from the nearest of that site and its H. r²SCAN and LAK are meta-GGAs, and HSE06 is a screened hybrid. A quadrupole coupling, as NMR sees it, is C_Q = eQV_zz/h, where V_zz is the largest principal value in size of the electric field gradient at the nucleus, with the atoms at rest and no spin. η is that tensor's asymmetry, from 0 to 1, and near 1 the sign of C_Q means little. Q is 2.85783 for ²H, −25.58 for ¹⁷O, 772 for ¹¹⁵In, 107 for ⁷¹Ga and 122 for ⁶⁷Zn, in mb (Pyykkö, Mol. Phys. 116, 1328, 2018), the last good to 8%. The cores are frozen, so their polarisation is left out. The atoms described are any H, any hydroxyl's O, the nearest metal to any H on metal and, where electrons are trapped, the nearby metal or pair of metals whose spheres gain most s electrons in r²SCAN. Beside an H, those must also match the metals that hold the electrons in our DFT code. If that leaves no O or no metal, the most changed one is added, which is that within 4 Å whose 1s level the defect moves most, up or down. In, Ga and Zn count as bonded to O within 2.65, 2.35 and 2.5 Å, and to H within 2.45, 2.2 and 2.25, and H to O within 1.3.", "film's_making": "The film is modelled by 8 cubic, periodic and stoichiometric cells of 180 atoms, with no surface and no hydrogen of their own. A learned potential cooled each from a melt, at 10 K/ps from 1,900 to 700 K, at no pressure. r²SCAN relaxed the cells to zero pressure, though a cube keeps a shear stress of about 1 GPa, and aged them: it put a vacancy (neutral, and +2) or a proton at each O, or a hydride beside each metal atom, relaxed, undid that and relaxed again, and kept any form that was over 0.04 eV lower with no O–O or metal–metal bond. A wider search can still find lower ones. A sputtered or ALD film isn't made so, and its structure may differ.", "known_errors": "Against PySCF's r²SCAN with all electrons in 11 small molecules, the gradients at In, Ga and Zn were on average 10 to 12% too small with the usual potentials, and 2 to 4% with semicore ones, which free the next s and p shells. With either they were about 4% too small at O, and 3% too large at H. In four cells of amorphous InGaZnO₄, semicore potentials raised In's by 10%, Ga's by 9% and Zn's by 4%. No value here is corrected for that. In five defects' cells with the usual potentials, a cutoff of 600 eV or four k-points moved an element's in r²SCAN by under 1% on average. No larger cell was tried, and no second code has repeated a film.", "lab_check": "Against seven measured couplings of Zn, Ga and O in crystalline oxides and hydroxides, r²SCAN's median miss was 20%, which misses our bar of 15%, LAK's 20% and HSE06's 18%. r²SCAN's were 20 to 26% too small at three Ga, 43% at the one Zn, and up to 17% too large at three O. With semicore potentials, which we tried afterwards, its median miss was 18%. We found none at In or H, or in a film.", "series": "Quadrupole couplings: single H atoms in oxygen vacancies in amorphous In–Ga oxide (In:Ga = 1:5)", "cell": {"name": "cell 3, site 161", "atoms_with_no_defect": "In12 Ga60 O108", "side_Å": 13.06, "film's_density_g/cm³": 5.5}, "charge": "−1", "hydrogen_is": "H on metal", "metals_about_the_vacant_site_in_the_perfect_film": "Ga3", "atoms_within_4_Å_of_the_defect_or_described_below,_by_their_numbers_in_this_cell,_xyz_in_Å": "the vacant site: 1.07 -0.79 -0.15; H 179: 0.00 0.00 0.00; Ga 18: 0.53 0.43 1.37; Ga 46: 2.70 -1.44 -0.14; Ga 70: 0.72 -1.70 -1.65; O 122: -2.33 -0.56 0.88; O 106: 1.08 2.17 0.98; Ga 56: 0.79 2.38 -0.82; O 80: 2.15 0.05 2.21; O 83: 3.57 0.39 -0.39; O 157: -0.29 -0.48 -2.72; O 91: -1.05 -2.36 -1.11; O 89: -1.01 2.47 -0.99; O 132: 1.17 -3.50 -1.12; O 78: -0.46 -0.06 2.86; Ga 19: -2.46 -1.26 -0.94; O 112: -0.29 -2.68 1.67; O 81: 1.72 1.44 -2.14; O 129: 2.80 -2.56 1.69; O 109: 2.24 -1.62 -3.12; Ga 60: -1.62 -1.58 2.40; Ga 42: -2.68 1.89 -1.27; O 168: 4.17 -2.36 -1.03; O 98: -3.11 0.18 -1.90; Ga 31: 1.27 -3.25 2.58; In 7: -0.55 -4.10 -0.01; Ga 64: 0.64 0.94 -3.56; Ga 24: 3.59 1.36 -1.95; In 11: 3.92 1.05 1.53; Ga 26: -3.40 0.76 1.62", "about_this_form": ["A wider search in r²SCAN has since found a lower form at this site and charge.", "Its H is bonded as at charge +1, and metals nearby trap the two further electrons. Except in Ga-rich films with no In, such forms nearly always lie over their site's form at +1 in HSE06, even with the Fermi level at the conduction edge."], "nuclei": [{"nucleus": "²H of atom 179", "is": "an H on metal", "neighbours_(and_how_many_O_each_metal_has)": "Ga at 1.53 Å (3 O); nearest O at 2.56 and 2.62 Å", "C_Q_MHz": {"r²SCAN": 0.086, "LAK": 0.089, "HSE06": 0.086}, "η": {"r²SCAN": 0.05, "LAK": 0.06, "HSE06": 0.05}}, {"nucleus": "¹⁷O of atom 129", "is": "the most changed O within 4 Å", "neighbours_(and_how_many_O_each_metal_has)": "Ga at 1.87 Å (4 O), Ga at 1.90 Å (5 O), Ga at 2.15 Å (3 O)", "from_the_defect_Å": 3.08, "in_the_perfect_film": "Ga at 1.90 Å (4 O), Ga at 1.93 Å (5 O), Ga at 1.95 Å (4 O)", "moved_from_there_Å": 0.07, "in_the_perfect_film_in_r²SCAN": {"C_Q_MHz": 6.6, "η": 0.1}, "C_Q_MHz": {"r²SCAN": 6.19, "LAK": 5.88, "HSE06": 6.34}, "η": {"r²SCAN": 0.17, "LAK": 0.18, "HSE06": 0.18}}, {"nucleus": "⁷¹Ga of atom 18", "is": "the nearest metal to an H on metal", "neighbours": "O at 1.86, 1.86 and 1.87 Å; H at 1.53 Å; nearest metal Ga at 2.94 Å", "from_the_defect_Å": 1.53, "in_the_perfect_film": "O at 1.83, 1.84, 1.85 and 1.86 Å; nearest metal Ga at 3.00 Å", "moved_from_there_Å": 0.25, "in_the_perfect_film_in_r²SCAN": {"C_Q_MHz": 13.2, "η": 0.81}, "C_Q_MHz": {"r²SCAN": 30.9, "LAK": 30.9, "HSE06": 31.7}, "η": {"r²SCAN": 0.99, "LAK": 0.98, "HSE06": 0.98}}, {"nucleus": "⁷¹Ga of atom 46", "is": "a metal with a share of the trapped electrons", "neighbours": "O at 1.95, 2.04 and 2.15 Å; nearest metal Ga at 2.50 Å", "from_the_defect_Å": 1.75, "in_the_perfect_film": "O at 1.87, 1.88, 1.95 and 1.99 Å; nearest metal Ga at 2.97 Å", "moved_from_there_Å": 0.25, "s_electrons_gained_in_r²SCAN": 0.23, "in_the_perfect_film_in_r²SCAN": {"C_Q_MHz": 30.3, "η": 0.62}, "C_Q_MHz": {"r²SCAN": -25.2, "LAK": -27.0, "HSE06": -26.2}, "η": {"r²SCAN": 0.53, "LAK": 0.49, "HSE06": 0.51}}, {"nucleus": "⁷¹Ga of atom 70", "is": "a metal with a share of the trapped electrons", "neighbours": "O at 1.92, 1.93, 1.97 and 2.11 Å; nearest metal Ga at 2.50 Å", "from_the_defect_Å": 1.78, "in_the_perfect_film": "O at 1.88, 1.92, 1.93, 1.95 and 2.05 Å; nearest metal Ga at 2.97 Å", "moved_from_there_Å": 0.26, "s_electrons_gained_in_r²SCAN": 0.07, "in_the_perfect_film_in_r²SCAN": {"C_Q_MHz": 22.3, "η": 0.91}, "C_Q_MHz": {"r²SCAN": 23.4, "LAK": 23.7, "HSE06": 23.9}, "η": {"r²SCAN": 0.78, "LAK": 0.78, "HSE06": 0.78}}], "other_atoms_within_4_Å": {"columns": "the atom (and its neighbours), its distance from the defect in Å, C_Q in MHz in the perfect film in r²SCAN, the same here in r²SCAN, LAK and HSE06, and η here in r²SCAN", "rows": ["O 122 (Ga3) 2.56 5.17 5.71 5.48 5.79 0.28", "O 106 (Ga3) 2.62 6.02 5.22 4.89 5.41 0.44", "Ga 56 (4 O) 2.64 10.0 11.6 11.7 12.0 0.20", "O 80 (InGa2) 2.73 4.52 4.70 4.47 4.89 0.34", "O 83 (InGa2) 2.77 6.99 6.28 5.94 6.46 0.70", "O 157 (Ga3) 2.78 3.92 4.65 4.40 4.74 0.27", "O 91 (InGa2) 2.81 5.02 5.03 4.71 5.23 0.47", "O 89 (Ga2) 2.85 -6.95 -6.91 -6.54 -7.14 0.24", "O 132 (In2Ga) 2.88 -2.58 4.29 3.93 4.56 0.49", "O 78 (InGa2) 2.89 5.42 4.54 4.30 4.68 0.37", "Ga 19 (4 O) 2.92 -24.5 -25.6 -25.8 -26.6 0.73", "O 112 (InGa2) 2.95 6.58 5.97 5.61 6.20 0.48", "O 81 (Ga3) 3.05 7.01 6.76 6.41 6.94 0.18", "O 109 (Ga3) 3.29 4.46 4.21 3.89 4.36 0.29", "Ga 60 (5 O) 3.30 10.0 7.7 7.7 7.9 0.64", "Ga 42 (4 O) 3.52 -14.3 -14.5 -14.6 -15.2 0.79", "O 168 (Ga3) 3.58 7.50 6.97 6.62 7.12 0.43", "O 98 (Ga3) 3.65 6.71 6.75 6.37 6.94 0.15", "Ga 31 (5 O) 3.68 -14.8 -13.5 -13.5 -14.0 0.77", "In 7 (5 O) 3.68 -239 -275 -273 -290 0.51", "Ga 64 (5 O) 3.73 14.7 16.8 16.9 17.4 0.18", "Ga 24 (4 O) 3.77 21.3 21.9 21.8 22.5 0.46", "In 11 (6 O) 3.79 138 181 179 189 0.77", "Ga 26 (4 O) 3.84 -18.0 -19.1 -19.1 -20.0 0.82"]}, "run_times": ["r²SCAN ground state, with core levels and field gradients, in VASP, 2 runs (180 atoms): 641 to 642 s each on 16 vCPUs (AMD EPYC, Intel Xeon).", "LAK ground state, with core levels and field gradients, in VASP (180 atoms): 1,075 s on 16 vCPUs (AMD EPYC).", "HSE06 ground state, with core levels and field gradients, in VASP (180 atoms): 2,228 s on 16 vCPUs (Intel Xeon)."]}